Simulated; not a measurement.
{"formula": "AgPtAsS2", "space_group": "Cmc2_1", "property": "effective masses", "method": {"name": "r²SCAN without spin–orbit coupling or phonons, as the bare bands' conductivity masses, averaged over each edge's carriers at 300 K", "program": "The DFT code and BoltzTraP2 26.3.1"}, "notes": ["A carrier's mass is the harmonic mean over directions.", "The distance to the next band is the least at one k-point, among the states within 0.1 eV of the edge.", "Spin–orbit coupling on its heavy atoms can change the masses markedly.", "Coordinates of k are in the reciprocal axes of the conventional cell.", "The remaining notes are on the crystal's structure and ground state.", "r²SCAN puts Cu's and Ag's filled d levels too high, so such a compound's gap is typically 0.6 to 1.1 eV too narrow, and can close."], "caution": "Some of these results are doubtful; see the notes after them.", "structure": {"cell": {"a": 3.789, "b": 17.255, "c": 5.93}, "sites": [["Ag", "4a", 0, 0.0373, 0], ["Pt", "4a", 0, 0.316, 0.0099], ["As", "4a", 0, 0.2676, 0.4019], ["S", "4a", 0, 0.0989, 0.6107], ["S", "4a", 0, 0.3695, 0.6374]], "relaxed_in": "r²SCAN", "starting_structure": "a calculated one, made by putting other elements into a structure from the Materials Project or the Crystallography Open Database and relaxing it with the learned potential PET-OMat"}, "values": {"electron_mass_mₑ": 0.33, "electron_masses_by_direction_mₑ": {"along c": 0.27, "along a": 0.32, "along b": 0.47}, "electron_density_of_states_mass_mₑ": 1.0, "effective_density_of_conduction_states_at_300_K_per_cm3": 2.7e+19, "conduction_bottom_at": "near k = (0, 1, 0.38)", "distance_to_the_next_conduction_band_eV": 0.16, "hole_mass_mₑ": 0.55, "hole_masses_by_direction_mₑ": {"along a": 0.29, "along b": 0.81, "along c": 1.2}, "hole_density_of_states_mass_mₑ": 0.64, "effective_density_of_valence_states_at_300_K_per_cm3": 1.3e+19, "valence_top_at": "zone-boundary point k = (0, 1, 0)", "distance_to_the_next_valence_band_eV": 0.49}, "ground_state": {"method": "r²SCAN", "program": "dft", "energy_above_hull_meV_per_atom": 0, "magnetic_order": "none"}, "notes_on_the_results": {"notes": ["HSE06 puts the conduction bottom near k = (0.35, 0, 0.41), so the electrons' masses may differ from these.", "The gap of these bands, 0.24 eV, is well under HSE06's with spin–orbit coupling, 0.69, so a light band's mass is probably too light."], "on_the_method": {"known_error": "These bands' gap is far from HSE06's, which our tests don't cover, and a light band's mass can then be off by a factor of two or more."}}, "run_times": {"this_property": ["r²SCAN single point with band energies, 2 runs (10 atoms, 120 k-points): 21 s (bands at 1 k-point) and 31 s (bands at 62 k-points) on 4 vCPUs (AMD EPYC).", "r²SCAN single point with band energies, 5 runs (10 atoms, 120 k-points): from 20 s (bands at 250 k-points) to 27 s (bands at 320 k-points) on 16 vCPUs (AMD EPYC), summing to 2.0 min.", "BoltzTraP2, band interpolation and Boltzmann transport (10 atoms, 4 bands, 801 irreducible k-points): 28 s on 4 vCPUs (AMD EPYC).", "Together these used 38 vCPU-minutes."]}}